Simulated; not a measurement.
{"property": "hyperfine couplings of a paramagnetic defect, as ESR and ENDOR would see them", "host": "4H-SiC", "formula": "SiC", "defect": "Cl on a site of C next to a vacancy of C", "symbol": "Cl_C–v_C", "charge": 2, "spin_S": "1/2", "lies_on": "the quasi-cubic site of C and the quasi-cubic site of C", "method": "Every coupling is calculated by DFT, and not measured, in the plane-wave PAW program VASP 6.6.1 (a patched build), with the tensors as in Szász, Hornos, Marsman and Gali (Phys. Rev. B 88, 075202). Each is under its method's name: the screened hybrid HSE06; DD-PBE0, an unscreened hybrid with a share of 1/ε∞ = 0.151 of exact exchange (with ε∞ from r²SCAN in our DFT code); the meta-GGA r²SCAN; or the GGA PBEsol. With less exact exchange a trapped carrier tends to spread further. The cell has 160 sites, on r²SCAN's lattice from our DFT code, with the Γ point alone, a cutoff of 400 eV and the PAW files C, Cl_GW and Si_GW. The starting structure and the spin came from an earlier search over sites, shapes and spins, in r²SCAN and HSE06 in our DFT code. HSE06 relaxed it at that spin, aiming at forces under 0.05 eV/Å. Each method was then made self-consistent at that one structure and spin, from HSE06's orbitals. To show the one k-point's error, which is probably smaller in the hybrids, PBEsol was also run on a 2×2×2 Monkhorst–Pack mesh. The contact term includes VASP's perturbative term for the core's polarisation at C, which VASP finds with a GGA's potential in every method. It leaves out the frozen core's polarisation at Cl and Si. The calculation is scalar-relativistic, with no spin–orbit coupling, and so has no g shift and no orbital term. It has no vibrations either. Nuclear spins, moments and abundances are from EasySpin's table, after Stone (IAEA INDC(NDS)-0658 and 0650).", "lab_check": "For nuclei other than transition-metal guests' own, the method passed its check against 73 measured couplings of 45 centres: HSE06's median error in a coupling's size was 7%, with 65 within 30%. DD-PBE0's was 7%, r²SCAN's 10% and PBEsol's 19%. HSE06's median error in 16 measured quadrupole couplings' sizes was 8%, and 58 of 71 centres had the point group of their source's model. Signs weren't checked, and many of the measured values were read from abstracts or from others' tables. Another 8 measured centres have no finished calculation.", "known_error": "In tests in HSE06 on a few centres, the largest coupling of the atom with the most spin changed by up to 7% in a cell twice as large (5 centres, in SiC, AlN, Si₃N₄ and HfO₂), by up to 3% with a higher cutoff and finer grids (9 centres), and by under 1% when relaxed further (10). In the first two of those tests, weaker couplings changed by up to 11% and 6%. All of those were at the Γ point. For five more centres in smaller cells of InGaZnO₄, In₂O₃ and ZnO, three of them at a mean-value point, the higher cutoff and finer grids changed none by over 4%. In narrower gaps the spin reaches further, and the errors are larger: for Se⁺ in Si, in PBEsol, 512 sites on a mesh changed the nearest Si's coupling by about 20%, and a weaker one by over a factor of two. Each PAW file was tested on a few small radicals or free ions, against all-electron X2C in PySCF in the same functional, with the coupling's operator by our own code. Each isotope below has VASP's error in a for the worst test with s-like spin, and for the worst with pure p or d spin, whose a comes from polarisation alone, where there was such a test. Those errors are percentages of the all-electron HSE06 value, and a positive one lies on the side away from zero. With p or d spin, much of r²SCAN's and PBEsol's difference from HSE06 in a is this error in the core's treatment, so b and the atoms' spins compare the functionals more fairly. The field gradients weren't tested in that way. Quadrupole couplings of B, Zn, Ga, Ge and In may be somewhat off. Searching 61 defects again, with three times the random moves, found a lower state at 7 of their 183 stable charges (4%).", "definitions": "Couplings are for H = S·A·I, with the state's whole spin S, and include the sign of the isotope's magnetic moment. The isotropic part a is the contact term. The axial part b is half of the dipolar principal value of largest size, so an axial tensor has a + 2b along its axis and a − b across it. At g = 2, 28.0 MHz splits a line by 1 mT. Vzz is the electric field gradient's principal value of largest size, and η is |Vxx − Vyy|/|Vzz|. In the methods other than HSE06, b and Vzz are from the principal values whose axes lie nearest to HSE06's. An atom's spin is the net spin, in electrons, of all the space that is nearer to it than to any other atom, so a vacancy's is shared among its neighbours. The parts by angular momentum are those within its PAW sphere, which misses much of a diffuse orbital and can take in some of a neighbour's. Places are in Å from the defect's middle. They and the axes are in the Cartesian frame of the primitive cell below. A small v is a vacancy.", "structure_in_HSE06": {"in_words": "One Cl lies on a 4-fold site of C, with 4 Si at 2.23 to 2.60 Å. A 4-fold site of C is empty, 3.10 Å from the Cl. Of the host's other atoms, these have drawn together: Si–Si from 3.08 to 2.30 Å.", "atoms_as_element_x_y_z_spin": ["Cl -1.55 0.00 -0.03 0.00", "Si 0.85 -0.79 0.56 0.11", "Si 1.46 -0.06 -1.88 0.19", "Si 1.48 1.77 0.73 0.25", "Si 3.13 -1.05 0.78 0.02", "Si -3.36 -1.04 0.75 0.00", "Si -1.55 2.10 0.76 0.00", "Si -1.56 0.00 -2.32 0.00"]}, "spin_on_all_atoms_by_element": {"HSE06": {"C": 0.35, "Cl": 0.0, "Si": 0.66}, "DD-PBE0": {"C": 0.35, "Cl": 0.0, "Si": 0.65}, "r²SCAN": {"C": 0.36, "Cl": 0.0, "Si": 0.65}, "PBEsol": {"C": 0.37, "Cl": 0.0, "Si": 0.63}, "PBEsol on the mesh": {"C": 0.36, "Cl": 0.0, "Si": 0.64}}, "isotopes": {"³⁵Cl": {"I": "3/2", "γ/2π_MHz/T": 4.177, "Q_barn": -0.0817, "natural_abundance_percent": 75.78, "tests_on_radicals": {"with s-like spin": {"all_electron_a_in_HSE06_MHz": 75.1, "VASP's_error_percent": {"HSE06": 2, "r²SCAN": -10, "PBEsol": 9}}, "with pure p spin": {"all_electron_a_in_HSE06_MHz": -17.0, "VASP's_error_percent": {"HSE06": -28, "r²SCAN": 82, "PBEsol": -97}}, "VASP's_error_in_b_in_HSE06_percent": 0}}, "²⁹Si": {"I": "1/2", "γ/2π_MHz/T": -8.465, "natural_abundance_percent": 4.6832, "tests_on_radicals": {"with s-like spin": {"all_electron_a_in_HSE06_MHz": -416, "VASP's_error_percent": {"HSE06": 1, "r²SCAN": -5, "PBEsol": 2}}, "with pure p spin": {"all_electron_a_in_HSE06_MHz": -145, "VASP's_error_percent": {"HSE06": 3, "r²SCAN": -15, "PBEsol": 8}}, "VASP's_error_in_b_in_HSE06_percent": -1}}, "¹³C": {"I": "1/2", "γ/2π_MHz/T": 10.708, "natural_abundance_percent": 1.07, "tests_on_radicals": {"with s-like spin": {"all_electron_a_in_HSE06_MHz": 288, "VASP's_error_percent": {"HSE06": 1, "r²SCAN": 9, "PBEsol": 5}}, "with pure p spin": {"all_electron_a_in_HSE06_MHz": 83.2, "VASP's_error_percent": {"HSE06": 5, "r²SCAN": 40, "PBEsol": 19}}, "VASP's_error_in_b_in_HSE06_percent": 3}}}, "about_the_shells": "No symmetry was imposed on the runs. The approximate point group has those of the crystal's operations that keep the nearby atoms within 0.07 Å (0.2 Å in a flexible network, if its bonds match), and the main spins and their couplings within 15%, in HSE06 or on a mesh if one was run. Spins and tensors are averaged over it, since the supercell and its k-point often have less symmetry than the defect. Where they split like nuclei by more than that, the group found is too low. A shell is the nuclei of one element that lie about as far from the defect's middle and whose principal values match within about 5% of the largest, by symmetry or by chance. Its values are their mean, and its place, neighbours and axis are those of one of them. Only the defect's own atoms, those with the most spin and the most strongly coupled are given, and none that lies nearly as close to the defect's image in the next cell. The values are for one frozen structure, whose spin can be gathered on fewer atoms than ESR finds. A real centre that hops or tunnels between like distortions shows their average, and one on another of the host's sites may differ.", "approximate_point_group": "C1", "shells": [{"nucleus": "³⁵Cl", "count": 1, "role": "the defect's own", "place_Å": "-1.55 0.00 -0.03", "from_the_nearest_atom_with_the_most_spin_Å": 3.59, "neighbours": "3 Si at 2.23 to 2.29 Å", "spin_on_each_atom": {"HSE06": -0.004, "DD-PBE0": -0.003, "r²SCAN": -0.004, "PBEsol": 0.0, "PBEsol on the mesh": -0.001}, "spin_in_its_sphere_in_HSE06": {"s": -0.001, "p": -0.001, "d": -0.001}, "isotropic_a_MHz": {"HSE06": -7.78, "DD-PBE0": -6.47, "r²SCAN": -7.92, "PBEsol": -4.3, "PBEsol on the mesh": -3.5}, "axial_b_MHz": {"HSE06": -0.47, "DD-PBE0": -0.4, "r²SCAN": -0.46, "PBEsol": -0.32, "PBEsol on the mesh": -0.29}, "principal_values_in_HSE06_MHz": [-8.72, -7.43, -7.2], "axis_of_b_in_HSE06": "0.77 -0.33 0.55", "quadrupole_coupling_eQVzz/h_MHz": {"HSE06": 21.6, "DD-PBE0": 21.5, "r²SCAN": 21.1, "PBEsol": 21.0, "PBEsol on the mesh": 20.4}, "η_in_HSE06": 0.14}, {"nucleus": "²⁹Si", "count": 1, "role": "the one with the most spin in HSE06", "place_Å": "1.48 1.77 0.73", "neighbours": "3 C at 1.87 to 1.90 Å and 1 Si at 2.65 Å", "spin_on_each_atom": {"HSE06": 0.249, "DD-PBE0": 0.24, "r²SCAN": 0.246, "PBEsol": 0.216, "PBEsol on the mesh": 0.214}, "spin_in_its_sphere_in_HSE06": {"s": 0.028, "p": 0.095, "d": 0.006}, "isotropic_a_MHz": {"HSE06": -247, "DD-PBE0": -235, "r²SCAN": -262, "PBEsol": -215, "PBEsol on the mesh": -218}, "axial_b_MHz": {"HSE06": -32.5, "DD-PBE0": -31.3, "r²SCAN": -31.7, "PBEsol": -27.9, "PBEsol on the mesh": -27.3}, "principal_values_in_HSE06_MHz": [-312, -215, -213], "axis_of_b_in_HSE06": "0.05 0.97 0.25"}, {"nucleus": "²⁹Si", "count": 1, "place_Å": "1.46 -0.06 -1.88", "from_the_nearest_atom_with_the_most_spin_Å": 3.2, "neighbours": "3 C at 1.87 to 1.91 Å and 1 Si at 2.62 Å", "spin_on_each_atom": {"HSE06": 0.193, "DD-PBE0": 0.184, "r²SCAN": 0.189, "PBEsol": 0.164, "PBEsol on the mesh": 0.179}, "spin_in_its_sphere_in_HSE06": {"s": 0.023, "p": 0.072, "d": 0.006}, "isotropic_a_MHz": {"HSE06": -203, "DD-PBE0": -193, "r²SCAN": -213, "PBEsol": -175, "PBEsol on the mesh": -188}, "axial_b_MHz": {"HSE06": -24.7, "DD-PBE0": -23.5, "r²SCAN": -23.9, "PBEsol": -20.4, "PBEsol on the mesh": -22.6}, "principal_values_in_HSE06_MHz": [-253, -179, -177], "axis_of_b_in_HSE06": "-0.08 -0.08 0.99"}, {"nucleus": "²⁹Si", "count": 1, "place_Å": "0.85 -0.79 0.56", "from_the_nearest_atom_with_the_most_spin_Å": 2.65, "neighbours": "2 C at 2.01 to 2.04 Å and 3 Si at 2.30 to 2.65 Å", "spin_on_each_atom": {"HSE06": 0.106, "DD-PBE0": 0.109, "r²SCAN": 0.104, "PBEsol": 0.115, "PBEsol on the mesh": 0.116}, "spin_in_its_sphere_in_HSE06": {"s": -0.009, "p": 0.003, "d": 0.028}, "isotropic_a_MHz": {"HSE06": 81.6, "DD-PBE0": 67.1, "r²SCAN": 74.1, "PBEsol": 31.9, "PBEsol on the mesh": 33.5}, "axial_b_MHz": {"HSE06": -8.84, "DD-PBE0": -8.49, "r²SCAN": -9.34, "PBEsol": -7.55, "PBEsol on the mesh": -7.33}, "principal_values_in_HSE06_MHz": [95.7, 85.2, 63.9], "axis_of_b_in_HSE06": "-0.27 0.57 0.78"}, {"nucleus": "¹³C", "count": 1, "place_Å": "0.11 -2.58 0.00", "from_the_nearest_atom_with_the_most_spin_Å": 4.62, "neighbours": "4 Si at 1.88 to 2.01 Å", "spin_on_each_atom": {"HSE06": 0.055, "DD-PBE0": 0.055, "r²SCAN": 0.057, "PBEsol": 0.054, "PBEsol on the mesh": 0.054}, "spin_in_its_sphere_in_HSE06": {"s": 0.007, "p": 0.03}, "isotropic_a_MHz": {"HSE06": 42.7, "DD-PBE0": 41.2, "r²SCAN": 46.1, "PBEsol": 38.3, "PBEsol on the mesh": 38.0}, "core's_part_of_a_in_HSE06_MHz": -5.19, "axial_b_MHz": {"HSE06": 5.27, "DD-PBE0": 5.26, "r²SCAN": 5.42, "PBEsol": 5.12, "PBEsol on the mesh": 5.01}, "principal_values_in_HSE06_MHz": [53.2, 37.5, 37.3], "axis_of_b_in_HSE06": "0.08 0.93 0.35"}, {"nucleus": "¹³C", "count": 1, "place_Å": "0.12 -0.84 2.46", "from_the_nearest_atom_with_the_most_spin_Å": 3.41, "neighbours": "4 Si at 1.87 to 2.04 Å", "spin_on_each_atom": {"HSE06": 0.047, "DD-PBE0": 0.047, "r²SCAN": 0.048, "PBEsol": 0.045, "PBEsol on the mesh": 0.049}, "spin_in_its_sphere_in_HSE06": {"s": 0.006, "p": 0.024}, "isotropic_a_MHz": {"HSE06": 40.2, "DD-PBE0": 39.1, "r²SCAN": 43.0, "PBEsol": 36.9, "PBEsol on the mesh": 40.3}, "core's_part_of_a_in_HSE06_MHz": -4.02, "axial_b_MHz": {"HSE06": 4.26, "DD-PBE0": 4.2, "r²SCAN": 4.32, "PBEsol": 3.93, "PBEsol on the mesh": 4.3}, "principal_values_in_HSE06_MHz": [48.8, 36.1, 35.9], "axis_of_b_in_HSE06": "-0.09 -0.04 1.00"}, {"nucleus": "¹³C", "count": 2, "place_Å": "1.56 1.79 2.61", "from_the_nearest_atom_with_the_most_spin_Å": 1.87, "neighbours": "4 Si at 1.87 to 1.89 Å", "spin_on_each_atom": {"HSE06": 0.054, "DD-PBE0": 0.053, "r²SCAN": 0.054, "PBEsol": 0.052, "PBEsol on the mesh": 0.054}, "spin_in_its_sphere_in_HSE06": {"s": 0.004, "p": 0.026}, "isotropic_a_MHz": {"HSE06": 27.1, "DD-PBE0": 25.5, "r²SCAN": 31.1, "PBEsol": 22.0, "PBEsol on the mesh": 24.0}, "core's_part_of_a_in_HSE06_MHz": -4.97, "axial_b_MHz": {"HSE06": 5.18, "DD-PBE0": 5.13, "r²SCAN": 5.37, "PBEsol": 4.85, "PBEsol on the mesh": 5.1}, "principal_values_in_HSE06_MHz": [37.4, 22.2, 21.6], "axis_of_b_in_HSE06": "0.07 0.53 0.85"}, {"nucleus": "²⁹Si", "count": 1, "place_Å": "1.56 -1.79 -4.41", "from_the_nearest_atom_with_the_most_spin_Å": 6.25, "neighbours": "4 C at 1.88 to 1.89 Å", "spin_on_each_atom": {"HSE06": 0.014, "DD-PBE0": 0.014, "r²SCAN": 0.014, "PBEsol": 0.014, "PBEsol on the mesh": 0.015}, "spin_in_its_sphere_in_HSE06": {"s": 0.002, "p": 0.006, "d": 0.002}, "isotropic_a_MHz": {"HSE06": -15.8, "DD-PBE0": -15.5, "r²SCAN": -17.1, "PBEsol": -14.8, "PBEsol on the mesh": -17.8}, "axial_b_MHz": {"HSE06": -2.37, "DD-PBE0": -2.36, "r²SCAN": -2.5, "PBEsol": -2.27, "PBEsol on the mesh": -2.39}, "principal_values_in_HSE06_MHz": [-20.6, -13.5, -13.4], "axis_of_b_in_HSE06": "0.02 -0.26 0.97"}], "agreement_between_methods": {"about": "Each is against HSE06. The overlap is 1 − Σ|s − s′|/Σ(|s| + |s′|) over all atoms, and is 1 where their spins are the same. The counts and the mean are over the shells above that have a principal value of 5 MHz or more in HSE06, and the mean is of the changes' sizes, in the principal value whose axis lies nearest to that of HSE06's largest.", "DD-PBE0": {"overlap_of_the_atoms'_spins": 0.98, "shells_with_the_same_sign_of_a": "8 of 8", "same_strongest_shell": true, "mean_change_in_the_largest_principal_value_percent": 7}, "r²SCAN": {"overlap_of_the_atoms'_spins": 0.98, "shells_with_the_same_sign_of_a": "8 of 8", "same_strongest_shell": true, "mean_change_in_the_largest_principal_value_percent": 6}, "PBEsol": {"overlap_of_the_atoms'_spins": 0.93, "shells_with_the_same_sign_of_a": "8 of 8", "same_strongest_shell": true, "mean_change_in_the_largest_principal_value_percent": 21}}, "host_crystal": {"space_group": "P6_3mc", "primitive_cell_Å": ["3.0779 0.0000 0.0000", "-1.5390 2.6655 0.0000", "0.0000 0.0000 10.0772"], "supercell_matrix": [[0, 4, 0], [2, -1, -1], [-5, -2, 0]], "nearest_image_Å": 12.3}, "run_times": ["a rough start in PBEsol or PBEsol+U, an HSE06 relaxation, and the couplings in HSE06 and then in the three other methods, and in PBEsol on a mesh, in VASP (159 atoms): 3,060 s on 16 vCPUs (AMD EPYC)."]}